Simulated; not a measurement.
{"formula": "Ba6PdAs", "space_group": "P-31c", "property": "orbital make-up of the electronic states", "method": {"name": "r²SCAN, with Löwdin's projections of the states", "program": "our DFT code", "known_error": "In our tests on 61 crystals, our DFT code and VASP agreed within 0.05 eV on a centre and 1 point on a share nine times in ten, but another choice of orbitals often changes a share by 10 to 60% of itself, and typically moves a centre by 0.1 eV, or by 0.3 for an early metal's d and 0.7 for a metal's p."}, "notes": ["Our DFT code projects the states on free atoms' orbitals, made orthogonal by Löwdin's method, and our own script averages over energy, so counts and shares are approximate.", "The remaining notes are on the crystal's structure and ground state.", "r²SCAN can give a metal moments that are too large, or that the real one lacks, and can choose the wrong order."], "caution": "Some of these results are doubtful; see the notes after them.", "structure": {"cell": {"a": 7.941, "c": 15.468}, "sites": [["Ba", "12i", 0.0087, 0.3329, 0.1269], ["Pd", "2c", "1/3", "2/3", 0.25], ["As", "2b", 0, 0, 0]], "relaxed_in": "r²SCAN", "starting_structure": "a calculated one from the Alexandria database"}, "values": {"filled_shells": null, "shares_at_the_fermi_level_percent": null}, "ground_state": {"method": "r²SCAN", "program": "our DFT code", "energy_above_hull_meV_per_atom": 72, "magnetic_order": "ferromagnetic", "kind_of_order_is_decided_in_this_method": false}, "notes_on_the_results": {"notes": ["A run for this analysis departs from the ground state's: a moment differs by 0.90 μB. So one of the two isn't converged, or they are in different states. For that reason its figures, which follow, don't count as the crystal's values. Filled states per atom, of the shells that this analysis covers, with their centre, and in brackets their mean energies around the 10% and the 90% mark: Ba 5p, 6.0 electrons at −14.53 eV (−14.72 to −14.38); Pd 4d, 9.7 electrons at −2.83 eV (−2.87 to −2.75); As 4s, 1.9 electrons at −9.84 eV (−10.83 to −8.92); As 4p, 5.0 electrons at −1.94 eV (−2.57 to −0.93). Energies are from the Fermi level, and states are counted down to −12 eV, or −17 for Ba 5p, As 4s and As 4p. A shell may have gaps between its marks, and a little weight in a distant band can pull either one far out.", "A run for this analysis departs from the ground state's: a moment differs by 0.90 μB. So one of the two isn't converged, or they are in different states. For that reason its figures, which follow, don't count as the crystal's values. States at the Fermi level, per eV and per atom of each element: Ba 5d 0.601, Pd 4d 0.029, As 4s 0.002 and As 4p 0.167. So the states there are 74% Ba 5d, 1% Pd 4d, 3% As 4p and 22% in other orbitals. The d shell of Ba is wide enough to take in part of its neighbours' states, so its share can be too high. All the states, of both spins, per eV and atom: 0.609 at the Fermi level. Below it they average 0.999 over 0.3 eV and 0.594 over 1.5 eV, and above it 0.835 and 1.438. Within 1.5 eV of the Fermi level, and averaged over about 0.1 eV, that density is highest (1.88) at +1.15 eV. It is lowest (0.037) at −1.30 eV.", "The remaining notes are on the crystal's structure and ground state.", "The magnetic order is undecided, since a rougher run with opposed spins, which are slight within the atomic spheres, ended near or below parallel spins and wasn't followed up."]}, "run_times": {"this_property": ["Our DFT code, r²SCAN single point with density of states, 8 runs (16 atoms, 500-point k-mesh for the density of states, spin-polarised): from 2.1 min (75 k-points) to 6.8 min (256 k-points) on 16 vCPUs, summing to 42 min.", "Of these, the runs added for the analysis of the shells (methods run: r²SCAN) used 5.4 vCPU-hours.", "Of these, the runs added for the analysis of the Fermi level (methods run: r²SCAN) used 6.0 vCPU-hours.", "A calculation may also rest on runs that weren't added for it."]}}